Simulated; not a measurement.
{"formula": "CuAg5", "space_group": "C2/m", "property": "relaxed structure and formation energy", "method": {"name": "r²SCAN", "program": "dft", "known_error": "On alloys and other crystals with few anions or none in our tests, it missed measured formation enthalpies by 0.05 eV per atom and volumes by 1.5% on average. Its competing phases and elements may have used any of our builds. Put on one zero, their energies agreed within 0.13 meV per atom in nine of ten, but about one magnetic run in fifty ended in another state."}, "notes": ["A learned potential took the relaxation's first steps, and DFT finished it. No distortion of lower symmetry was looked for, except any that an order of spins or orbitals brings, so the crystal may be unstable against one.", "The hull is built from a list of measured and predicted phases of these elements, in the same method. Most of those were relaxed by a learned potential and then loosely by DFT, which in a few left the potential's cell as it was.", "In our tests the cohesive energies of 22 transition metals missed by 0.4 eV per atom on average, and a compound carries its elements' errors in proportion.", "The states at the Fermi level are averaged over about 0.1 eV.", "A label such as Ag1 counts that element's sites, in the structure's order.", "The formation energy is relative to fcc Cu and fcc Ag."], "caution": "Some of these results are doubtful; see the notes after them.", "values": {"formation_energy_eV_per_atom": 0.059, "energy_above_hull_meV_per_atom": 59, "cohesive_energy_eV_per_atom": 2.98, "band_gap_eV": 0.0, "states_at_fermi_level_per_eV_per_atom": 0.26, "unenhanced_sommerfeld_coefficient_mJ_per_K2_per_mol_of_atoms": 0.61, "density_g_per_cm3": 10.19, "volume_Å3_per_atom": 16.37, "magnetic_order": "none", "dimensions_of_bonding": 3, "is_polar": false, "nearest_neighbours_Å": {"Cu–Ag": 2.76, "Ag–Ag": 2.79}, "neighbours": {"Cu": "10 Ag (4 at 2.76, 4 at 2.80 and 2 at 2.87 Å) and 2 Cu at 2.87 Å [cuboctahedron]", "Ag1": "10 Ag (4 at 2.82, 4 at 2.83 and 2 at 2.87 Å) and 2 Cu at 2.87 Å [cuboctahedron]", "Ag2": "10 Ag at 2.79 to 2.96 Å and 2 Cu at 2.80 Å [cuboctahedron]", "Ag3": "2 Cu at 2.76 Å and 10 Ag at 2.79 to 2.96 Å [cuboctahedron]"}, "lowest_mixture_of_other_formulas": [{"formula": "Ag", "share_of_atoms": 0.833}, {"formula": "Cu", "share_of_atoms": 0.167}], "energy_above_that_mixture_meV_per_atom": 59}, "structure": {"cell": {"a": 12.257, "b": 2.868, "c": 5.745, "beta": 103.39}, "sites": [["Cu", "2a", 0, 0, 0], ["Ag", "2c", 0, 0, 0.5], ["Ag", "4i", 0.3361, 0, 0.6747], ["Ag", "4i", 0.3393, 0, 0.1613]], "relaxed_in": "r²SCAN", "before_relaxation": {"source": "a calculated one from the Open Quantum Materials Database", "space_group": "C2/m", "cell": {"a": 12.487, "b": 2.877, "c": 5.809, "beta": 103.41}, "sites": [["Cu", "2a", 0, 0, 0], ["Ag", "2c", 0, 0, 0.5], ["Ag", "4i", 0.3365, 0, 0.6748], ["Ag", "4i", 0.3384, 0, 0.1624]]}}, "notes_on_the_results": {"notes": ["Another structure of this formula, one from OQMD in space group P4/mmm, lies 14 meV per atom below the crystal. That structure has a formation energy of 0.044 eV per atom and 16.3 Å³ per atom, and is listed with 6 atoms in its primitive cell. On its own mesh of k-points, that structure's gap is zero in r²SCAN.", "No lower state came from starting with parallel spins."]}, "run_times": {"relaxation_and_ground_state": ["The learned potential PET-MAD, first guess at the structure, which DFT may not use (6 atoms): 14 s on 4 vCPUs (Intel Xeon).", "r²SCAN single point, 5 runs (6 atoms): from 10 s (288 k-points, spin-polarised, light settings) to 34 s (972 k-points) on 4 vCPUs, summing to 93 s.", "r²SCAN relaxation, 2 runs (6 atoms): 10 s (450 k-points, 6 steps) and 17 s (972 k-points, 5 steps) on 16 vCPUs (Intel Xeon).", "r²SCAN single point with band energies (6 atoms, 540 k-points, bands at 614 k-points): 16 s on 16 vCPUs (Intel Xeon).", "Together these used 19 vCPU-minutes."]}}